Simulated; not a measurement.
{"material": "amorphous Al₄₃Si₂₁Hf₁₈Ta₁₈ oxide", "family": "amorphous high-κ oxides", "design": {"base": "Al", "second": "Hf", "second_percent": 18, "third": "Si", "third_percent": 21, "fourth": "Ta", "fourth_percent": 18, "nitrogen": 0}, "nominal_atomic_percent": {"Al": 14.96, "Hf": 6.26, "O": 65.22, "Si": 7.3, "Ta": 6.26}, "method": "One cell of this glass, which learned potentials quenched from the melt and DFT then relaxed. One cell's values scatter about the glass's. Springs kept the hot anions from pairing. So fast a quench leaves more disorder than a real glass has, and the composition may really crystallise or unmix. VASP then calculated the cells in r²SCAN+rVV10 at one k-point, without spin. A cell counts as relaxed if no force is over 0.15 eV/Å. A learned potential proposes how the ions follow a strain or a field, and directions in which it slides are pinned. That can leave one cell's modulus a fifth too high. The moduli are Voigt's averages, an upper bound. Neighbours are counted within 1.32 times the cation's usual distance to its three nearest anions, and their means are over the cations. The mean bond length averages each kind of bond's median. The formation energy is from the elements' crystals and molecules, whose runs had their own cutoff and k-meshes, with no correction. The electrons' responses are plain r²SCAN's. The spectrum is of independent electrons on a finer mesh, with the empty bands raised by HSE06's shift. Tauc's line is fitted where α is 30,000 to 200,000 per cm, and no gap is given where it ends well below the cells' lowest transitions. The index is at 633 nm, from ε∞ in a finite field, with that spectrum's dispersion.", "check_against_measurements": {"summary": "Against measurements on dense films and bulk glasses of oxides and oxynitrides, this method's mean error, and its root-mean-square error in a change, were: density 1% low and 5% (45 cases); Young's modulus 18% low and 21% (29 cases); index 1% high and 3% (34 cases); dielectric constant κ 3% low and 37% (76 cases); Tauc gap 13% low and 23% (31 cases, and 1 with no value). Over amorphous materials of all sorts, they were 1% high and 2% for 50 bond lengths, and 1% high and 13% for 53 coordination numbers. No formation energy or thermal conductivity was compared.", "properties": {"density": {"bar": "met", "least_change_taken_as_resolved": "12%"}, "Young's modulus": {"bar": "missed, with an error in a change of 21% (23% among films), against a bar of 11% and 64% for predicting no change", "least_change_taken_as_resolved": "26%"}, "refractive index": {"bar": "missed, with an error in a change of 4.1% among films, against a bar of 3.5% and 19% for predicting no change", "least_change_taken_as_resolved": "7%"}, "dielectric constant κ": {"bar": "missed, with an error in a change of 37% (45% among films), against a bar of 15% and 90% for predicting no change", "least_change_taken_as_resolved": "57%"}, "Tauc gap": {"bar": "missed, with an error in a change of 23%, against a bar of 9% and 39% for predicting no change", "least_change_taken_as_resolved": "26%"}, "mean bond length": {"bar": "missed, with an error in a change of 2.7% among films, against a bar of 2% and 22% for predicting no change", "least_change_taken_as_resolved": "4%"}, "mean coordination number": {"bar": "missed, with an error in a change of 13% (15% among films), against a bar of 10% and 69% for predicting no change", "least_change_taken_as_resolved": "17%"}}}, "atoms_in_the_cell": {"Al": 15, "Hf": 6, "O": 66, "Si": 7, "Ta": 7}, "density_g_per_cm3": 5.61, "youngs_modulus_gpa": 148.932, "mean_coordination": 5.114, "mean_bond_length_angstrom": 1.893, "formation_energy_ev_per_atom": -3.23, "static_dielectric_constant": 10.831, "refractive_index": 1.854, "tauc_gap_ev": 5.032, "bulk_modulus_gpa": 108.022, "shear_modulus_gpa": 58.625, "electronic_dielectric_constant": 3.351, "hse06_gap_between_levels_at_gamma_ev": 4.876, "failures": [], "structure_from_the_learned_potential": {"cubic_cell_side_angstrom": 10.595, "positions_angstrom": {"Al": [[5.767, 3.889, 8.005], [4.287, 2.418, 6.114], [8.783, 2.793, 8.898], [4.777, 5.525, 5.661], [2.323, 6.757, 7.378], [5.619, 8.168, 1.043], [7.516, 6.568, 9.606], [0.939, 2.909, 8.959], [9.328, 1.642, 0.666], [7.467, 1.747, 6.785], [10.455, 5.774, 8.709], [1.552, 1.283, 6.024], [8.751, 7.219, 6.732], [4.639, 0.177, 7.582], [5.001, 10.339, 10.349]], "Hf": [[6.907, 3.352, 1.475], [0.703, 3.389, 2.835], [2.234, 6.06, 4.033], [8.051, 9.884, 8.382], [2.482, 9.211, 1.982], [9.711, 8.025, 3.497]], "O": [[6.52, 9.688, 0.869], [5.603, 1.618, 6.978], [0.035, 1.473, 2.047], [8.198, 8.286, 10.028], [5.93, 1.784, 2.659], [4.948, 3.662, 1.175], [5.532, 7.316, 4.95], [7.378, 4.317, 3.157], [3.202, 1.116, 6.625], [1.743, 8.321, 6.983], [7.208, 8.08, 7.297], [3.45, 0.05, 3.109], [8.782, 0.052, 10.455], [6.527, 5.064, 5.748], [7.9, 2.705, 10.466], [3.97, 6.801, 8.097], [3.761, 5.943, 10.575], [8.147, 1.644, 2.065], [7.357, 3.274, 7.853], [6.049, 5.418, 8.885], [4.939, 9.508, 6.41], [5.866, 7.392, 10.084], [1.646, 5.113, 2.135], [4.34, 1.207, 0.564], [0.724, 7.196, 4.288], [4.155, 9.037, 0.778], [10.13, 4.035, 8.396], [9.099, 2.983, 6.156], [7.847, 5.437, 0.428], [2.259, 1.743, 9.439], [1.484, 6.583, 9.105], [0.697, 9.653, 3.13], [3.123, 6.224, 5.834], [7.494, 10.493, 6.348], [9.395, 6.43, 2.394], [1.084, 1.613, 4.27], [8.778, 9.092, 2.049], [8.443, 8.005, 5.046], [10.397, 5.789, 10.587], [7.166, 2.25, 4.981], [0.553, 10.496, 6.128], [0.924, 10.171, 8.664], [0.789, 5.687, 7.032], [9.259, 0.372, 4.071], [3.99, 2.523, 4.412], [9.858, 3.97, 4.144], [8.599, 1.174, 8.081], [5.976, 7.133, 2.329], [9.114, 5.581, 5.869], [9.695, 8.716, 7.446], [4.51, 4.061, 6.709], [1.105, 2.718, 7.026], [4.65, 3.147, 9.144], [1.86, 10.325, 0.495], [2.565, 2.646, 1.881], [6.528, 9.896, 3.928], [1.546, 4.24, 4.702], [10.272, 2.141, 9.877], [3.635, 10.274, 9.034], [1.96, 4.034, 10.064], [4.414, 5.403, 3.842], [1.591, 7.582, 1.21], [8.818, 6.365, 8.374], [3.48, 7.65, 3.174], [9.735, 3.878, 1.566], [6.079, 10.354, 8.879]], "Si": [[4.784, 6.377, 9.368], [9.315, 5.403, 1.171], [0.144, 0.555, 3.408], [8.14, 9.396, 0.64], [4.918, 6.916, 3.484], [0.611, 9.373, 7.266], [2.127, 0.114, 9.566]], "Ta": [[3.583, 2.948, 10.588], [7.462, 0.889, 3.672], [1.846, 5.997, 0.317], [4.013, 1.74, 2.75], [0.069, 4.159, 6.072], [6.502, 8.92, 5.681], [7.969, 4.209, 4.94]]}}, "structure_relaxed_by_dft": {"cubic_cell_side_angstrom": 10.575, "positions_angstrom": {"Al": [[5.779, 3.91, 7.981], [4.273, 2.41, 6.117], [8.766, 2.789, 8.871], [4.761, 5.492, 5.641], [2.325, 6.768, 7.354], [5.619, 8.164, 1.057], [7.504, 6.573, 9.579], [0.942, 2.912, 8.919], [9.321, 1.661, 0.668], [7.443, 1.722, 6.767], [10.448, 5.765, 8.693], [1.545, 1.292, 6.01], [8.732, 7.195, 6.728], [4.623, 0.158, 7.57], [4.988, 10.312, 10.325]], "Hf": [[6.878, 3.283, 1.489], [0.697, 3.38, 2.823], [2.237, 6.041, 4.005], [8.043, 9.858, 8.378], [2.493, 9.207, 2.0], [9.698, 8.011, 3.5]], "O": [[6.514, 9.689, 0.871], [5.585, 1.606, 6.982], [0.034, 1.462, 2.041], [8.194, 8.28, 10.02], [5.927, 1.724, 2.656], [4.876, 3.586, 1.293], [5.519, 7.269, 4.944], [7.351, 4.272, 3.147], [3.19, 1.101, 6.616], [1.744, 8.329, 6.944], [7.188, 8.043, 7.305], [3.44, 0.096, 3.085], [8.776, 0.068, 10.425], [6.502, 5.024, 5.745], [7.874, 2.709, 10.435], [3.96, 6.825, 8.087], [3.772, 5.918, 10.562], [8.136, 1.621, 2.062], [7.359, 3.272, 7.807], [6.058, 5.448, 8.84], [4.91, 9.469, 6.398], [5.859, 7.402, 10.069], [1.635, 5.106, 2.125], [4.327, 1.204, 0.539], [0.724, 7.176, 4.287], [4.149, 9.021, 0.783], [10.1, 4.028, 8.354], [9.111, 2.945, 6.103], [7.828, 5.441, 0.415], [2.261, 1.744, 9.42], [1.485, 6.604, 9.083], [0.706, 9.627, 3.139], [3.113, 6.204, 5.817], [7.472, 10.456, 6.335], [9.38, 6.43, 2.378], [1.082, 1.627, 4.26], [8.761, 9.115, 2.07], [8.429, 7.974, 5.05], [10.393, 5.753, 10.568], [7.139, 2.219, 4.971], [0.529, 10.496, 6.104], [0.909, 10.165, 8.64], [0.79, 5.695, 7.02], [9.246, 0.368, 4.08], [4.002, 2.545, 4.413], [9.835, 4.019, 4.127], [8.579, 1.168, 8.06], [5.986, 7.106, 2.323], [9.086, 5.556, 5.88], [9.672, 8.702, 7.429], [4.486, 4.052, 6.72], [1.122, 2.726, 7.014], [4.7, 3.202, 9.175], [1.842, 10.298, 0.503], [2.516, 2.654, 1.854], [6.509, 9.814, 3.914], [1.552, 4.22, 4.682], [10.257, 2.151, 9.85], [3.616, 10.24, 9.017], [1.961, 4.045, 9.998], [4.396, 5.372, 3.82], [1.583, 7.581, 1.223], [8.819, 6.369, 8.371], [3.483, 7.632, 3.158], [9.699, 3.855, 1.562], [6.062, 10.325, 8.86]], "Si": [[4.784, 6.389, 9.348], [9.284, 5.387, 1.165], [0.147, 0.552, 3.408], [8.137, 9.4, 0.648], [4.919, 6.882, 3.469], [0.602, 9.368, 7.238], [2.114, 0.111, 9.555]], "Ta": [[3.558, 2.946, 10.558], [7.442, 0.84, 3.668], [1.842, 6.005, 0.315], [4.006, 1.799, 2.729], [0.075, 4.171, 6.043], [6.478, 8.875, 5.679], [7.95, 4.168, 4.932]]}}, "run_times": ["melt and quench on the learned potential PET-MAD-S 1.6 (with VASP's single points, to correct its pressure), 6 runs (98 to 103 atoms): 3,601 to 7,582 s each on 4 vCPUs (AMD EPYC, Intel Xeon).", "r²SCAN+rVV10 relaxation in VASP, 6 runs (98 to 103 atoms): 391 to 658 s each on 16 vCPUs (AMD EPYC, Intel Xeon).", "r²SCAN response to a field in VASP, 4 runs (98 to 103 atoms): 830 to 2,167 s each on 16 vCPUs (AMD EPYC, Intel Xeon).", "r²SCAN+rVV10 force constants in VASP, 4 runs (98 to 103 atoms): 434 to 761 s each on 16 vCPUs (AMD EPYC).", "r²SCAN+rVV10 elastic constants in VASP, 6 runs (98 to 103 atoms): 614 to 1,551 s each on 16 vCPUs (AMD EPYC, Intel Xeon).", "HSE06 levels in VASP, 4 runs (98 to 103 atoms): 180 to 263 s each on 16 vCPUs (AMD EPYC).", "r²SCAN optical spectrum in VASP, 4 runs (98 to 103 atoms): 416 to 440 s each on 16 vCPUs (AMD EPYC, Intel Xeon)."]}